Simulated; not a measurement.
{"formula": "CoIn3", "space_group": "Pnma", "property": "orbital make-up of the electronic states", "method": {"name": "r²SCAN, with Löwdin's projections of the states", "program": "our DFT code", "known_error": "In our tests on 61 crystals, our DFT code and VASP agreed within 0.05 eV on a centre and 1 point on a share nine times in ten, but another choice of orbitals often changes a share by 10 to 60% of itself, and typically moves a centre by 0.1 eV, or by 0.3 for an early metal's d and 0.7 for a metal's p."}, "notes": ["Our DFT code projects the states on free atoms' orbitals, made orthogonal by Löwdin's method, and our own script averages over energy, so counts and shares are approximate.", "A shell's centre is the mean energy of the middle 80% of its filled states, over all its element's atoms, and its marks are the means around their 10% and 90% points. Its count includes its share of the bonds, so a formally empty shell has one too.", "Energies are from the Fermi level, and states are counted down to −12 eV, or −17 for In 5s and In 5p. A shell may have gaps between its marks, so its centre is a mean and needn't be a level. Weight in a distant band can pull a mark far out, and the centre too.", "Densities of states are of both spins, and are converged to about 5%, except beside narrow peaks and in dips. Those at the Fermi level are averaged over about 0.1 eV, so beside a steep edge they take in its tail.", "The rest of the states lies in shells that aren't named, such as most elements' outer s, or in no orbital, as between the atoms. Most metals' empty p shells aren't projected on, so their neighbours' counts and shares take in part of that weight.", "These states are calculated without spin–orbit coupling, which would split In 5p.", "The remaining notes are on the crystal's structure and ground state.", "r²SCAN puts the magnetic metals Cr, Fe and Co too low in energy beside many of their compounds, so one that has been made can seem unstable, most of all where that element is among its competing phases.", "r²SCAN can give a metal moments that are too large, or that the real one lacks, and can choose the wrong order."], "caution": "The crystal's structure or ground state is in some doubt; see the notes after the results.", "structure": {"cell": {"a": 7.222, "b": 8.128, "c": 5.392}, "sites": [["Co", "4c", 0.1372, 0.25, 0.0623], ["In", "4c", 0.4917, 0.25, 0.9062], ["In", "8d", 0.17, 0.5539, 0.8634]], "relaxed_in": "r²SCAN", "starting_structure": "a calculated one from the Alexandria database"}, "values": {"filled_shells": {"Co 3d": {"electrons_per_atom": 8.0, "centre_eV": -1.6, "lower_mark_eV": -2.9, "upper_mark_eV": -0.6}, "In 5s": {"electrons_per_atom": 1.1, "centre_eV": -5.47, "lower_mark_eV": -9.2, "upper_mark_eV": -1.8}, "In 5p": {"electrons_per_atom": 2.0, "centre_eV": -3.74, "lower_mark_eV": -8.2, "upper_mark_eV": -0.8}}, "states_at_the_fermi_level_per_eV_per_atom": 0.42, "mean_states_per_eV_per_atom_in_ranges_from_the_fermi_level": {"−1.5 to 0 eV": 0.93, "−0.3 to 0 eV": 0.45, "0 to 0.3 eV": 0.44, "0 to 1.5 eV": 0.42}, "shares_at_the_fermi_level_percent": {"Co 3d": 47, "In 5p": 40, "In 5s": 9, "the rest": 4}, "states_at_the_fermi_level_per_eV_per_atom_of_its_element": {"Co 3d": 0.78, "In 5s": 0.05, "In 5p": 0.22}}, "ground_state": {"method": "r²SCAN", "program": "our DFT code", "energy_above_hull_meV_per_atom": 65, "magnetic_order": "antiferromagnetic"}, "notes_on_the_results": {"notes": ["Within 1.5 eV of the Fermi level the density of states, per eV and atom and averaged over about 0.1 eV, is highest (1.47) at −1.20 eV. It stays above half of that from −2.58 to −0.63 eV, which reaches beyond those 1.5 eV. Within 1.5 eV of the Fermi level it is lowest (0.32) at +0.85 eV.", "The remaining notes are on the crystal's structure and ground state.", "The crystal lies 65 meV per atom above another structure of this formula, a measured one (COD 1536086) in space group P4_2/mnm."]}, "run_times": {"this_property": ["Our DFT code, r²SCAN single point with density of states (16 atoms, 175 k-points, 864-point k-mesh for the density of states, spin-polarised): 6.5 min on 16 vCPUs (Intel Xeon)."]}}